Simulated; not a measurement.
{"formula": "Cs2Rb2CdP2", "space_group": "R-3m", "property": "band gap under pressure", "method": {"name": "r²SCAN+rVV10, from cells of slightly less and more volume with the shape and atoms relaxed, at 0 K", "program": "dft", "known_error": "In our tests of r²SCAN on nine mostly stiff crystals without moments, the gap's dE/d ln V was on average 1.0 eV from the measured one and its dE/dP 7 meV per GPa, though a soft crystal's error per GPa can be many times that."}, "caution": "The crystal's structure or ground state is in some doubt; see the notes after the results.", "values": {"gap_slope_with_pressure_meV_per_GPa": 104, "gap_slope_with_log_volume_eV": -1.65, "least_direct_gap_slope_with_log_volume_eV": -2.42, "hydrostatic_bulk_modulus_GPa": 15.8}, "structure": {"cell": {"a": 5.963, "c": 28.667}, "sites": [["Cs", "6c", 0, 0, 0.2069], ["Rb", "6c", 0, 0, 0.3855], ["Cd", "3a", 0, 0, 0], ["P", "6c", 0, 0, 0.0834]], "relaxed_in": "r²SCAN+rVV10", "starting_structure": "a calculated one from the Open Quantum Materials Database"}, "ground_state": {"method": "r²SCAN+rVV10", "program": "dft", "energy_above_hull_meV_per_atom": 0, "band_gap_eV": 0.9, "magnetic_order": "none"}, "notes_on_the_results": {"notes": ["With 2% less and more volume (steps of 0.02 in ln V), and the shape and atoms relaxed, the pressure changes by +0.33 and −0.30 GPa, which is a bulk modulus of 15.8 GPa. Each 1% of volume changes a by 0.38% and c by 0.24%.", "The r²SCAN+rVV10 gap changes by +32 meV when squeezed and by −34 meV when stretched, so dE/d ln V is −1.65 eV and dE/dP is 104.0 meV per GPa.", "The least direct gap changes by +48 meV when squeezed and by −48 meV when stretched, so its dE/d ln V is −2.42 eV and its dE/dP is 152.7 meV per GPa.", "The remaining notes are on the crystal's structure and ground state.", "At its size, the gap in r²SCAN+rVV10 is typically 20 to 40% too narrow, by our tests, and can be under half the real one."]}, "run_times": {"this_property": ["r²SCAN+rVV10 relaxation in a fixed cell, 5 runs (7 atoms, 196 k-points): from 5 s (1 step) to 19 s (4 steps) on 16 vCPUs (Intel Xeon), summing to 55 s.", "r²SCAN+rVV10 single point with band energies, 3 runs (7 atoms, 108 k-points, bands at 21 k-points): 11 to 15 s each on 4 vCPUs (Intel Xeon), summing to 40 s.", "Together these used 17 vCPU-minutes."]}}